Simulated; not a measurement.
{"formula": "Sr2P7Cl", "space_group": "C2/c", "property": "effective masses", "method": {"name": "r²SCAN+rVV10 without spin–orbit coupling or phonons, as the bare bands' conductivity masses, averaged over each edge's carriers at 300 K", "program": "The DFT code and BoltzTraP2 26.3.1"}, "notes": ["A carrier's mass is the harmonic mean over directions.", "The distance to the next band is the least at one k-point, among the states within 0.1 eV of the edge.", "Coordinates of k are in the reciprocal axes of the conventional cell.", "The remaining notes are on the crystal's structure and ground state.", "The gap in r²SCAN+rVV10 is typically 20 to 30% too narrow, by our tests."], "caution": "Some of these results are doubtful; see the notes after them.", "values": {"electron_mass_mₑ": 5.4, "electron_masses_by_direction_mₑ": {"at 5° from c": 2.9, "at 5° from the normal to the bc plane": 8.7, "along b": 10}, "electron_density_of_states_mass_mₑ": 5.5, "effective_density_of_conduction_states_at_300_K_per_cm3": 3.3e+20, "conduction_bottom_at": "zone-boundary point k = (1, 0, 0)", "distance_to_the_next_conduction_band_eV": 0.0, "hole_mass_mₑ": 3.2, "hole_masses_by_direction_mₑ": {"at 17° from the normal to the bc plane": 1.9, "along b": 4.8, "at 17° from c": 5.3}, "hole_density_of_states_mass_mₑ": 4.5, "effective_density_of_valence_states_at_300_K_per_cm3": 2.4e+20, "valence_top_at": "near k = (0.42, 0, 0.24)", "distance_to_the_next_valence_band_eV": 0.0}, "structure": {"cell": {"a": 14.609, "b": 12.226, "c": 22.337, "beta": 103.86}, "sites": [["Sr", "4e", 0, 0.1399, 0.25], ["Sr", "4e", 0, 0.7152, 0.25], ["Sr", "8f", 0.0876, 0.201, 0.946], ["Sr", "8f", 0.1561, 0.4894, 0.6062], ["Sr", "8f", 0.2283, 0.4923, 0.3881], ["P", "8f", 0.0176, 0.3038, 0.0818], ["P", "8f", 0.0528, 0.0521, 0.4424], ["P", "8f", 0.0748, 0.3087, 0.5106], ["P", "8f", 0.0772, 0.1392, 0.0867], ["P", "8f", 0.0863, 0.2892, 0.3626], ["P", "8f", 0.1115, 0.1352, 0.668], ["P", "8f", 0.1537, 0.1622, 0.507], ["P", "8f", 0.1553, 0.1298, 0.8269], ["P", "8f", 0.1606, 0.1487, 0.4077], ["P", "8f", 0.167, 0.0294, 0.7478], ["P", "8f", 0.1692, 0.2853, 0.2414], ["P", "8f", 0.1804, 0.4604, 0.2447], ["P", "8f", 0.1962, 0.2762, 0.6989], ["P", "8f", 0.2251, 0.2745, 0.807], ["Cl", "8f", 0.0362, 0.4057, 0.866], ["Cl", "8f", 0.2151, 0.3891, 0.0032]], "relaxed_in": "r²SCAN+rVV10", "starting_structure": "a calculated one from the Materials Project"}, "ground_state": {"method": "r²SCAN+rVV10", "program": "dft", "energy_above_hull_meV_per_atom": 2, "magnetic_order": "none"}, "notes_on_the_results": {"notes": ["The remaining notes are on the crystal's structure and ground state.", "Learned potentials relaxed some other structures of this formula and put them higher, and DFT didn't calculate them, so one may still be lower."], "on_the_method": {"known_error": "We have no test on bands as narrow as its electrons' and holes', whose masses depend strongly on the functional, and whose real carriers often hop as small polarons."}}, "run_times": {"this_property": ["r²SCAN+rVV10 single point with band energies, 7 runs (80 atoms, 9 k-points): from 31 s (bands at 1 k-point) to 21 min (bands at 320 k-points) on 16 vCPUs (Intel Xeon), summing to 56 min.", "BoltzTraP2, band interpolation and Boltzmann transport (80 atoms, 26 bands, 509 irreducible k-points): 7 s on 4 vCPUs (Intel Xeon).", "Together these used 15 vCPU-hours."]}}